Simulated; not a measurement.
{"formula": "SrPdCd2", "space_group": "Cmcm", "property": "shifts of the vibrations at Γ with pressure", "method": {"name": "harmonic modes at Γ, from force constants by perturbation theory in r²SCAN, in cells with 2% less and more volume, with the shape and atoms relaxed", "program": "The DFT code, with our own scripts for the modes and their slopes", "known_error": "In our only test on a metal, Sb, the slope was nearly twice the measured one, while in 14 insulators without moments, half of 62 measured slopes, all under 10 cm⁻¹ per GPa, were met within 0.4."}, "notes": ["A Grüneisen parameter is −d ln ν/d ln V, and a slope is that times the frequency over the bulk modulus, both at zero pressure and 0 K.", "In our tests, two codes' Grüneisen parameters differed by up to 0.15 for lines above 170 cm⁻¹, and mostly by up to 0.4 for those from 90 to 150, and none under 90 was compared. For a line near 90 cm⁻¹ that pressure softens fast, they were −5.9 and −4.4.", "In our tests on 20 non-magnetic metals in r²SCAN, 1.5 times the k-points along each axis changed the highest line's Grüneisen parameter by 3% or less in 18, and by 10 and 14% in the other two.", "The k-points can move a metal's low modes far: in our tests a denser mesh raised one by half in one metal, and made a large imaginary one real in another."], "caution": "Some of these results are doubtful; see the notes after them.", "structure": {"cell": {"a": 4.451, "b": 10.663, "c": 8.113}, "sites": [["Sr", "4c", 0, 0.062, 0.25], ["Pd", "4c", 0, 0.7776, 0.25], ["Cd", "8f", 0, 0.3499, 0.0562]], "relaxed_in": "r²SCAN", "starting_structure": "a calculated one from the Materials Project"}, "values": {"highest_mode_slope_cm-1_per_GPa": 6.3, "highest_mode_gruneisen_parameter": 2.1, "least_gruneisen_parameter_of_modes_from_50_cm-1": 0.8, "modes": [{"frequency_cm-1": 58, "symmetry": "Ag", "allowed_in": "Raman", "gruneisen_parameter": 2.0, "slope_cm-1_per_GPa": 2.4, "kinetic_energy_and_motion": "Pd 41%, Cd 33%, Sr 26%"}, {"frequency_cm-1": 66, "symmetry": "B3g", "allowed_in": "Raman", "gruneisen_parameter": 2.1, "slope_cm-1_per_GPa": 2.8, "kinetic_energy_and_motion": "Cd 78%, Pd 20%"}, {"frequency_cm-1": 70, "symmetry": "B1u", "allowed_in": "infrared", "gruneisen_parameter": 1.4, "slope_cm-1_per_GPa": 2.1, "kinetic_energy_and_motion": "Cd 84%"}, {"frequency_cm-1": 71, "symmetry": "B1g", "allowed_in": "Raman", "gruneisen_parameter": 0.8, "slope_cm-1_per_GPa": 1.1, "kinetic_energy_and_motion": "Cd 53%, Pd 46%"}, {"frequency_cm-1": 83, "symmetry": "Ag", "allowed_in": "Raman", "gruneisen_parameter": 1.4, "slope_cm-1_per_GPa": 2.5, "kinetic_energy_and_motion": "Cd 69%, Pd 29%"}, {"frequency_cm-1": 87, "symmetry": "B3g", "allowed_in": "Raman", "gruneisen_parameter": 1.4, "slope_cm-1_per_GPa": 2.5, "kinetic_energy_and_motion": "Cd 59%, Sr 37%"}, {"frequency_cm-1": 88, "symmetry": "Au", "allowed_in": "neither Raman nor infrared", "gruneisen_parameter": 1.6, "slope_cm-1_per_GPa": 3.0, "kinetic_energy_and_motion": "Cd 100%"}, {"frequency_cm-1": 91, "symmetry": "B1g", "allowed_in": "Raman", "gruneisen_parameter": 2.1, "slope_cm-1_per_GPa": 4.1, "kinetic_energy_and_motion": "Sr 98%"}, {"frequency_cm-1": 92, "symmetry": "B1u", "allowed_in": "infrared", "gruneisen_parameter": 1.6, "slope_cm-1_per_GPa": 3.1, "kinetic_energy_and_motion": "Sr 58%, Pd 23%, Cd 19%"}, {"frequency_cm-1": 100, "symmetry": "B2u", "allowed_in": "infrared", "gruneisen_parameter": 1.6, "slope_cm-1_per_GPa": 3.2, "kinetic_energy_and_motion": "Pd 50%, Cd 44%"}, {"frequency_cm-1": 102, "symmetry": "B2g", "allowed_in": "Raman", "gruneisen_parameter": 1.0, "slope_cm-1_per_GPa": 2.1, "kinetic_energy_and_motion": "Cd 100%"}, {"frequency_cm-1": 106, "symmetry": "B3g", "allowed_in": "Raman", "gruneisen_parameter": 1.8, "slope_cm-1_per_GPa": 3.9, "kinetic_energy_and_motion": "Sr 61%, Cd 36%"}, {"frequency_cm-1": 107, "symmetry": "B3u", "allowed_in": "infrared", "gruneisen_parameter": 2.3, "slope_cm-1_per_GPa": 5.1, "kinetic_energy_and_motion": "Sr 76%, Pd 17%"}, {"frequency_cm-1": 113, "symmetry": "Ag", "allowed_in": "Raman", "gruneisen_parameter": 1.7, "slope_cm-1_per_GPa": 4.0, "kinetic_energy_and_motion": "Cd 77%, Sr 18%"}, {"frequency_cm-1": 116, "symmetry": "B2u", "allowed_in": "infrared", "gruneisen_parameter": 1.4, "slope_cm-1_per_GPa": 3.4, "kinetic_energy_and_motion": "Cd 91%"}, {"frequency_cm-1": 125, "symmetry": "B3g", "allowed_in": "Raman", "gruneisen_parameter": 1.4, "slope_cm-1_per_GPa": 3.6, "kinetic_energy_and_motion": "Pd 73%, Cd 27%"}, {"frequency_cm-1": 131, "symmetry": "B3u", "allowed_in": "infrared", "gruneisen_parameter": 1.5, "slope_cm-1_per_GPa": 4.2, "kinetic_energy_and_motion": "Pd 58%, Cd 39%"}, {"frequency_cm-1": 136, "symmetry": "B1g", "allowed_in": "Raman", "gruneisen_parameter": 1.4, "slope_cm-1_per_GPa": 4.0, "kinetic_energy_and_motion": "Pd 53%, Cd 45%"}, {"frequency_cm-1": 136, "symmetry": "B2u", "allowed_in": "infrared", "gruneisen_parameter": 2.2, "slope_cm-1_per_GPa": 6.1, "kinetic_energy_and_motion": "Sr 70%, Pd 19%"}, {"frequency_cm-1": 138, "symmetry": "B1u", "allowed_in": "infrared", "gruneisen_parameter": 1.6, "slope_cm-1_per_GPa": 4.4, "kinetic_energy_and_motion": "Pd 48%, Cd 44%"}, {"frequency_cm-1": 144, "symmetry": "Ag", "allowed_in": "Raman", "gruneisen_parameter": 2.1, "slope_cm-1_per_GPa": 6.3, "kinetic_energy_and_motion": "Sr 55%, Pd 24%, Cd 21%"}], "bulk_modulus_GPa": 48, "percent_change_of_axes_for_1_percent_of_volume": {"a": 0.2, "b": 0.51, "c": 0.29}}, "ground_state": {"method": "r²SCAN", "program": "dft", "energy_above_hull_meV_per_atom": 0, "magnetic_order": "none"}, "notes_on_the_results": {"notes": ["If it's really a metal, free electrons largely hide the infrared lines.", "A separate calculation of its harmonic spectrum, by frozen waves, found no imaginary mode at its own wavevectors.", "The remaining notes are on the crystal's structure and ground state.", "Learned potentials relaxed some other structures of this formula and put them higher, and DFT didn't calculate them, so one may still be lower."]}, "run_times": {"this_property": ["r²SCAN relaxation in a fixed cell, 8 runs (8 atoms, 480 k-points): from 15 s (2 steps) to 34 s (3 steps) on 16 vCPUs (Intel Xeon), summing to 3.2 min.", "r²SCAN DFPT Γ-point phonons with their ground state, 3 runs (8 atoms, 480 k-points): 15 to 18 min each on 16 vCPUs (Intel Xeon), summing to 49 min.", "Together these used 14 vCPU-hours."]}}